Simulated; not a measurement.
{"formula": "Na3AgO2", "space_group": "Ibam", "property": "point defect", "of": {"defect": "Mg on Na's site", "site": ["Na", "4a", 0, 0, 0.25]}, "method": {"name": "r²SCAN supercell at one k-point, searched from several starting structures in PBEsol, corrected for its size, and set against HSE06's band edges", "program": "VASP 6.6.1, with our DFT code for the band edges and the permittivity, and pydefect 0.10.1 for the correction"}, "notes": ["Charges from +1 to −1 were calculated, in a supercell of 60 atoms whose images lie 10.2 Å apart. There, at one mean-value k-point, away from Γ, VASP relaxed eleven defect structures with PBEsol, and then, with r²SCAN, the best at each charge that the defect held. A relaxation stops, often at its first step in the second functional, once it is predicted to gain under 4 meV more in the first or 8 meV in the second, and that gain is counted. One that runs out of steps may have up to 50 meV left. The size correction (after Kumagai and Oba) uses a static permittivity of 6.8 to 7.1 by axis. Of two sites it is on the one that is lowest at a charge of +1, by 0.00 eV in PBEsol. Its other charges were started only there, and on another site its levels may differ.", "O₂ is taken as no richer than at 1000 K and 1 bar, and all else is at 0 K.", "Only the nearest neighbours are listed, so longer bonds may be left out.", "The remaining notes are on the crystal's structure and ground state.", "r²SCAN puts Cu's and Ag's filled d levels too high, so such a compound's gap is typically 0.8 to 1.5 eV too narrow, and can close."], "caution": "Some of these results are doubtful; see the notes after them.", "values": {"host_band_gap_eV": 2.28, "stable_charges": [1, 0], "transition_levels": [{"charges": "+1/0", "above_valence_band_eV": 2.08, "below_conduction_band_eV": 0.2, "kind": "shallow donor"}], "formation_energy_with_fermi_level_at_valence_band_top_eV": {"+1": 0.52, "0": 2.59}, "formation_energy_with_fermi_level_in_mid_gap_eV": 1.66, "growth_for_these_energies": {"favours_the_defect": "most", "chemical_potentials_from_elements_at_0_K_eV": {"Mg": -4.21, "Na": -1.17}, "in_equilibrium_with": ["elemental Ag", "solid Na₂O from the Materials Project", "solid MgO from the Materials Project"]}}, "structure": {"cell": {"a": 5.432, "b": 10.843, "c": 5.882}, "sites": [["Na", "4a", 0, 0, 0.25], ["Na", "8g", 0, 0.2604, 0.25], ["Ag", "4d", 0.5, 0, 0], ["O", "8j", 0.2258, 0.1353, 0]], "relaxed_in": "r²SCAN", "starting_structure": "a measured one from the Crystallography Open Database"}, "ground_state": {"method": "r²SCAN", "program": "our DFT code", "energy_above_hull_meV_per_atom": 0, "magnetic_order": "none"}, "notes_on_the_results": {"notes": ["Aligned by the mean electrostatic potential, HSE06's valence-band top lies 0.53 eV below r²SCAN's, and its conduction-band bottom 0.20 eV above r²SCAN's, whose gap is 1.55 eV with the supercell's settings. Unless it is said below, a deep level stays put while those edges move, so its depth changes by that edge's shift.", "The level (+1/0) is shallow: no deeper state of its electron was found by a search that began in PBEsol, and a hydrogen-like model with a calculated band mass of 0.7 free-electron masses binds it by roughly 0.2 eV.", "At a charge of +1, it has 4 O at 2.06 Å and 4 Na at 2.88 to 3.00 Å, where Na had 4 O at 2.41 Å and 4 Na at 2.82 to 2.94 Å.", "At a charge of −1 the extra electrons spread widely from each of the search's usual starting structures that settled in PBEsol, whose conduction band lies too low. So four distorted starting structures were relaxed again at a k-point where that band lies 0.60 eV higher. None gave a settled structure with those electrons localised in the gap. A DX centre isn't ruled out.", "The remaining notes are on the crystal's structure and ground state.", "Learned potentials relaxed some other structures of this formula and put them higher, and DFT didn't calculate them, so one may still be lower."], "on_the_method": {"known_error": "Twenty donors' levels were 0.15 eV from measured ones on average, but the seven deeper than 0.1 eV were 0.4 off and the worst 1.4; formation energies were 0.5 eV off for Schottky and Frenkel pairs, nearly all in halides, and a like calculation of neutral oxygen vacancies was 0.8 eV off."}}, "run_times": {"this_property": ["Our DFT code, r²SCAN single point (12 atoms, 72 k-points): 8 s on 4 vCPUs (AMD EPYC).", "Our DFT code, HSE06 single point with band energies (12 atoms, 75 k-points, bands at 1 k-point): 37 s on 16 vCPUs (AMD EPYC).", "Our DFT code, r²SCAN single point with band energies (12 atoms, 135 k-points, bands at 4 k-points): 12 s on 4 vCPUs (AMD EPYC).", "Our DFT code, r²SCAN DFPT Γ-point phonons, permittivity and Born charges with their ground state (12 atoms, 96 k-points, further k-points of its own for the field's response): 38 s on 16 vCPUs (AMD EPYC).", "pydefect, finite-size charge corrections, 10 runs: 2 to 3 s each on 4 vCPUs, summing to 23 s.", "Its runs, timed or not, include those on the perfect crystal, and any on an element, but not those behind its hull of competing phases."]}}